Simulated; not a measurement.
{"formula": "YNi2Si", "space_group": "Pnma", "property": "surface energy and work function", "of": {"face": "(1 0 0)", "termination": "Y, with Si at 0.66 Å beneath it as cut"}, "method": {"name": "r²SCAN on a slab", "program": "dft", "known_error": "In our r²SCAN tests, work functions were 0.2 eV too low on average and up to 0.7 (37 faces of 16 crystals), and five elements' mean surface energies within 21% of measurement; compounds' are untested."}, "notes": ["The slab has no spin, so any moment that Ni would take up at the face is left out.", "The surface stress is rough: in our test on one face of a metal, it went from 0.8 to 1.9 N/m with the mesh and the thickness.", "The cut breaks 23.4 Y–Ni (2.78 to 3.12 Å), 11.7 Ni–Si (2.42 Å), 11.7 Y–Si (2.92 to 2.93 Å), 11.7 Y–Y (3.58 to 3.68 Å) and 5.9 Ni–Ni (2.67 Å) bonds per nm², for the two new faces together.", "The slab is bare and stoichiometric. A learned potential (PET-OMat) chose its cut and starting positions, from which r²SCAN relaxed it. A reconstruction may have been missed, and no other thickness was tried."], "caution": "The crystal's structure or ground state is in some doubt; see the notes after the results.", "values": {"surface_energy_J_per_m2": 1.8, "work_function_eV": 2.84, "tensile_surface_stress_averaged_over_directions_N_per_m": 2.3, "outer_atoms_move_out_from_slab_middle_A": {"Y": -0.13}}, "structure": {"cell": {"a": 7.042, "b": 6.312, "c": 5.413}, "sites": [["Y", "4c", 0.0319, 0.25, 0.1514], ["Ni", "8d", 0.1687, 0.058, 0.5894], ["Si", "4c", 0.3747, 0.25, 0.8484]], "relaxed_in": "r²SCAN", "starting_structure": "a calculated one from the Materials Cloud three-dimensional crystals database, as copied in the data set Massive Atomic Diversity", "slab": {"atoms": 32, "thickness_A": 14.1, "surface_cell": {"a": 5.41, "b": 6.31, "gamma": 90.0}}}, "ground_state": {"method": "r²SCAN", "program": "dft", "energy_above_hull_meV_per_atom": 1, "magnetic_order": "none"}, "notes_on_the_results": {"notes": ["The remaining notes are on the crystal's structure and ground state.", "Learned potentials relaxed some other structures of this formula and put them higher, and DFT didn't calculate them, so one may still be lower."]}, "run_times": {"this_property": ["The learned potential PET-OMat, first guess at the structure, which DFT may not use (16 atoms): 8 s on 4 vCPUs (AMD EPYC).", "The learned potential PET-OMat, screening and relaxations of candidate slabs, 3 runs (at most 112 atoms): from 46 s (1 face) to 2.8 min (13 faces) on 16 vCPUs (Intel Xeon), summing to 4.4 min.", "r²SCAN relaxation in a fixed cell, 3 runs (cell with vacuum): from 36 s to 81 s (both of those: 32 atoms, 42 k-points, 5 steps) on 16 vCPUs, summing to 2.9 min.", "r²SCAN single point, 6 runs: from 21 s (32 atoms, 90 k-points, cell with vacuum) to 62 s (48 atoms, 63 k-points, cell with vacuum) on 16 vCPUs, summing to 3.4 min.", "Together these used 2.9 vCPU-hours.", "These runs were for 3 cuts of its faces together."]}}